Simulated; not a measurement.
{"formula": "Rb2CeNd2Se6", "space_group": "C2/m", "property": "refractive index and optical absorption", "method": {"name": "r²SCAN+rVV10 by independent particles, moved to HSE06's gap, without excitons, local fields, phonons or spin–orbit coupling", "program": "our DFT code", "known_error": "We have no test with 4f electrons held in the core, and in our tests on 54 other crystals with direct gaps over 1.2 eV, it missed the refractive index measured below the gap by 3% on average."}, "notes": ["The 4f electrons of Nd are held in the core, so every transition from or to them is missing, and the real crystal can absorb light below these onsets. r²SCAN+rVV10 misplaces the f levels of Ce, so the transitions from or to them are unreliable.", "The onsets share the error of HSE06's gap. In our three tests on gaps that end in an empty f level, HSE06 without spin–orbit coupling lay 0 to 1.1 eV above the measured optical gap.", "Coordinates of k are in the reciprocal axes of the conventional cell.", "The remaining notes are on the crystal's structure and ground state.", "Nd is calculated as trivalent, with its 4f electrons held in the core, so their moment and levels are left out. Its PAW file is pslibrary's, regenerated with an added f projector that was set by agreement with VASP.", "r²SCAN leaves the 4f electron of trivalent Ce at the Fermi level, which can make an insulator a metal. A partly filled 4f shell has several states in r²SCAN, and a calculation can end in one that is up to 0.1 eV per atom above the lowest.", "The gap in r²SCAN+rVV10 is typically 20 to 30% too narrow, by our tests."], "caution": "The crystal's structure or ground state is in some doubt; see the notes after the results.", "values": {"refractive_index_at_long_wavelengths": 2.29, "electronic_permittivity": 5.26, "refractive_index_at_589_nm": 2.6, "refractive_index_at_589_nm_by_polarisation": {"perpendicular to the ab plane": 2.28, "along a": 2.74, "along b": 2.75}, "birefringence_at_long_wavelengths": 0.242, "birefringence_at_589_nm": 0.474, "abbe_number": null, "onset_of_direct_absorption_at_1_per_μm_eV": 2.29, "onset_above_band_gap_eV": 0.17, "onset_of_direct_absorption_at_10_per_μm_eV": 2.57, "direct_absorption_at_589_nm_per_μm": 0, "efficiency_of_an_ideal_solar_cell_0.5_μm_thick_by_direct_absorption_percent": 16.3}, "structure": {"cell": {"a": 7.404, "b": 12.773, "c": 8.398, "beta": 107.37}, "sites": [["Rb", "4g", 0, 0.1696, 0], ["Ce", "2c", 0, 0, 0.5], ["Nd", "4h", 0, 0.3337, 0.5], ["Se", "4i", 0.2552, 0, 0.3028], ["Se", "8j", 0.2288, 0.162, 0.6978]], "relaxed_in": "r²SCAN+rVV10", "starting_structure": "a calculated one from the Alexandria database"}, "ground_state": {"method": "r²SCAN+rVV10", "program": "our DFT code", "energy_above_hull_meV_per_atom": 43, "magnetic_order_without_the_4f_moments_of_Nd": "none"}, "notes_on_the_results": {"notes": ["Every transition is moved up by 0.96 eV, which makes the least direct gap 2.15 eV, as in HSE06. The band gap in HSE06 is 2.12 eV, and without phonons nothing is absorbed between the two.", "The transition across r²SCAN+rVV10's least direct gap, at the zone-boundary point k = (0, 1, 0), is forbidden or nearly so: its Kane energy 2|p|²/m is under 0.01 eV. The first transition at that point whose mean Kane energy is 1 eV or more lies 1.77 eV higher.", "Some polarisation reaches 1 per μm at 2.26 eV, and at 2.40 eV all of them do, a spread of 0.14 eV. The first polarisation lies at 4° from a and the last nearly perpendicular to the ab plane, 89° apart.", "Up to 9 eV, the mean ε₂, smoothed by 0.1 eV, has peaks of 3.4 at 2.8 eV, 7.2 at 4.5 eV and 8.2 at 7.3 eV.", "The mean index rises by 0.3908 from 656 to 486 nm, for an Abbe number of 4.1, which doesn't count, since the crystal absorbs at or near those wavelengths.", "Sunlight (AM1.5G) offers 12.1 mA/cm² above the band gap of 2.12 eV, of which a film 500 nm thick on a mirror, with no reflection at its front, absorbs 9.8. With only the radiative loss of a perfect absorber with that gap, a film's efficiency would be 16.3%.", "The remaining notes are on the crystal's structure and ground state.", "Its Ce comes out tetravalent, with no moment, which is doubtful in a compound without N, O, F or Cl: in our tests Ce was trivalent in all 30 such compounds that had a gap and a measured structure, though most of their formulas ask for that. So the real crystal, if it exists, may have moments on Ce, and then a narrower gap or none, whatever the method's usual error."]}, "run_times": {"this_property": ["Our DFT code, HSE06 single point with band energies (11 atoms, 45 k-points, bands at 6 k-points): 5.2 min on 16 vCPUs (Intel Xeon).", "Our DFT code, r²SCAN+rVV10 single point with independent-particle optics (11 atoms, 48 k-points, 161 bands, k·p interpolation between the k-points): 2.0 min on 4 vCPUs (Intel Xeon).", "Our DFT code, r²SCAN+rVV10 single point with independent-particle optics (11 atoms, 48 k-points, 1 k-point for the optics, 41 empty bands): 93 s on 4 vCPUs (Intel Xeon).", "Together these used 98 vCPU-minutes."]}}